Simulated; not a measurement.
{"formula": "FeAl", "space_group": "P4/mmm", "property": "relaxed structure and ground state", "method": {"name": "r²SCAN+rVV10", "program": "dft", "in_general": "The crystal is relaxed with density functional theory in a plane-wave PAW code, using r²SCAN+rVV10, with spin. That is r²SCAN, a meta-GGA functional, with the nonlocal rVV10 term for dispersion forces. DFT starts from a learned potential's guess (PET-MAD or PET-OMat) where that lies near the starting structure, and from the starting structure too where the guess goes far. A few collinear magnetic orders are tried wherever a moment survives, and the relaxation keeps the starting symmetry unless such an order lowers it. All this is at 0 K, for perfectly ordered crystals, without zero-point energy, spin–orbit coupling or a Hubbard U.", "caveats": ["In our tests, without rVV10, r²SCAN made most magnetic metals' net moments too large, a few by over half. A weak moment can be several times too large, and even a large one may not be real.", "r²SCAN puts the magnetic metals Cr, Fe and Co too low in energy beside many of their compounds, so one that has been made can seem unstable, most of all where that element is among its competing phases. In our tests, the formation energies of CoSb, Co₂P, Zr₂Co, HfCo₂, FeGe, FeSi and Cr₃Si lay about 0.1 to 0.2 eV per atom above measured ones, but those of Pt's alloys with Cr or Fe (CrPt₃, FePt, FePt₃ and Fe₃Pt) lay about as far below."]}, "notes": ["r²SCAN puts the magnetic metals Cr, Fe and Co too low in energy beside many of their compounds, so one that has been made can seem unstable, most of all where that element is among its competing phases. In our tests, the formation energies of CoSb, Co₂P, Zr₂Co, HfCo₂, FeGe, FeSi and Cr₃Si lay about 0.1 to 0.2 eV per atom above measured ones, but those of Pt's alloys with Cr or Fe (CrPt₃, FePt, FePt₃ and Fe₃Pt) lay about as far below.", "In our tests, without rVV10, r²SCAN made most magnetic metals' net moments too large, a few by over half. A weak moment can be several times too large, and even a large one may not be real."], "structure": {"cell": {"a": 3.037, "c": 2.709}, "sites": [["Fe", "1a", 0, 0, 0], ["Al", "1d", 0.5, 0.5, 0.5]], "relaxed_in": "r²SCAN+rVV10", "starting_structure": "a measured one from the Crystallography Open Database", "before_relaxation": {"space_group": "Pm-3m", "cell": {"a": 2.91}, "sites": [["Fe", "1a", 0, 0, 0], ["Al", "1b", 0.5, 0.5, 0.5]]}}, "values": {"volume_Å3_per_atom": 12.5, "density_g_per_cm3": 5.5, "formation_energy_eV_per_atom": -0.193, "cohesive_energy_eV_per_atom": 4.53, "band_gap_eV": 0.0, "magnetic_order": "antiferromagnetic", "net_spin_moment_μB_per_formula_unit": 0.0, "largest_atomic_spin_moment_μB": 2.23}, "measured": ["Measured at an unlisted temperature, in space group Pm-3m: a = 2.910 Å (Makhlouf et al., Journal of Magnetism and Magnetic Materials 135, 257, 1994; COD 1541193). The relaxed volume is 1.4% larger. The relaxed crystal is less symmetric than the measured one: its cell's shape differs by strains of up to 7.6%."], "notes_on_the_results": {"notes": ["Relaxed FeAl: space group P4/mmm, 2 atoms in the primitive cell, 12.50 Å³ per atom, 5.50 g/cm³", "The crystal began in space group Pm-3m with 2 atoms in the primitive cell, and lost some of that symmetry.", "Neighbours: Fe has 8 Al at 2.54 Å and 2 Fe at 2.71 Å. Al has 8 Fe at 2.54 Å and 2 Al at 2.71 Å.", "Formation energy: −0.193 eV per atom, from ferromagnetic bcc Fe (space group Im-3m) and fcc Al (space group Fm-3m).", "Cohesive energy: 4.53 eV per atom, from free atoms. The elements' own are Fe 4.92, Al 3.74. The calculated values leave out spin–orbit coupling.", "Magnetism: antiferromagnetic, with no net moment. Spins are parallel out to 2.71 Å, and opposed in all of the Fe–Fe pairs at 3.04 Å and in all at 4.07 Å. The spins form alternating (110) layers, 2.1 Å apart. The moments within atomic spheres, whose radii are about 0.4 of each atom's shortest bond and so grow with it, are Fe ±2.23 μB.", "This is the lowest state found from 15 collinear starts. On one structure from earlier in the search, far from the final one, rougher runs with fewer k-points give the states these energies in meV per Fe, by the share of Fe–Fe pairs that are opposed: this order (2/3 at 2.93 Å), −170; 1/3 at 2.93 Å, −81; all at 2.93 Å, −19.6; parallel, 0. With each relaxed and with the full k-points, this state lies 165 meV per Fe below parallel spins.", "Band gap (r²SCAN+rVV10): none, so it is a metal. The density of states at the Fermi level, averaged over about 0.1 eV, is 0.52 per eV per atom."]}, "run_times": {"this_calculation": ["r²SCAN+rVV10 single point, 18 runs: from 1 s (2 atoms, 2,916 k-points, light settings) to 13 s (4 atoms, 1,458 k-points, spin-polarised, light settings) on 4 vCPUs (AMD EPYC), summing to 79 s.", "r²SCAN+rVV10 single point (8 atoms, 864 k-points, spin-polarised, light settings): 8 s on 16 vCPUs (Intel Xeon).", "r²SCAN+rVV10 relaxation, 4 runs (spin-polarised): from 12 s (4 atoms, 720 k-points, 4 steps) to 39 s (4 atoms, 784 k-points, 12 steps) on 4 vCPUs (AMD EPYC), summing to 78 s.", "r²SCAN+rVV10 relaxation, 2 runs (spin-polarised): 11 s (2 atoms, 9,826 k-points, 3 steps) and 13 s (4 atoms, 4,114 k-points, 5 steps) on 16 vCPUs (AMD EPYC).", "r²SCAN+rVV10 single point with band energies (4 atoms, 4,114 k-points, bands at 375 k-points, spin-polarised): 7 s on 16 vCPUs (AMD EPYC).", "Together these used 21 vCPU-minutes."]}}